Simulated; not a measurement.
{"series": "interstitial H beside site 44 in a stack of amorphous HfO₂ on amorphous SiO₂, and in stacks of the same bonding, by the share of Zr among Hf and Zr", "what_changes": "the share of Zr among Hf and Zr", "about": "These values are gathered from the members' own records, and the series may have further members that aren't given here. A pair of members is compared in the methods that have both. The methods disagree on it if two put it in opposite orders, each by more than any stated margin, and it's otherwise too close to tell if one is within that margin. Signs are counted likewise. A percentage is null where the mean size is within the margin. Agreement between methods doesn't show that they're right.", "quantities": [{"quantity": "the formation energy of charge −1, in eV, with atoms exchanged with their elements and the Fermi level at the valence edge that each member names"}, {"quantity": "the formation energy of charge +1, in eV, with atoms exchanged with their elements and the Fermi level at the valence edge that each member names"}, {"quantity": "the level +1/−1, in eV over the valence edge that each member names", "methods_and_checks": ["Plane-wave PAW DFT, with waves that fade out about a cutoff of 510 eV and end at 561, the one k-point (¼, ¼, ¼) and 0.01 eV of Gaussian smearing. The meta-GGA r²SCAN and the screened hybrid HSE06 each relaxed all the atoms, at a fixed lattice. Each cell is a periodic stack of 200 to 350 atoms or so, and a charge's images are corrected for in a model of layered dielectrics. Each charge has the lowest form that a search found near that site with the charge kept at the defect. Where a level lies outside the stack's gap, one of its charges is only metastable, and may lie several eV over a form that gives its carrier to the bands. A layer's band edges are calculated apart, in the same functional on a k-mesh, and lined up by the potential at its inner atoms. They are the bulk material's, and lack a thin layer's confinement, though a monolayer's are those of the lone sheet. A crystal's have r²SCAN's shift from spin–orbit coupling, which nothing else has, and a glass's lie in the tails of its bands. Against 10 measured levels of dangling bonds at Si and SiC under SiO₂, HSE06 was 0.58 eV off on average (28% of the gap). That failed our check, as it did no better between like cases than predicting no change. On Si its +1/0 levels were on average 0.31 eV too low (28%), and its 0/−1 levels 0.13 eV too high (12%). On SiC those of a C adatom over a second-layer C, which may not be the measured centre, were 2.01 eV too high (62%). Against 46 measured levels of main-group defects in bulk crystals, placed in the middle of such stacks' channels, HSE06 gave a value for 43, and was 0.13 eV off on average (7% of the gap). That missed our marks, but beat predicting no change between like cases. Against 24 measured levels of transition metals placed likewise, HSE06 was 0.18 eV off on average (13% of the gap). That passed our check. Against 9 measured levels in insulators, which are less surely assigned, HSE06 gave a value for 7, and was 0.54 eV off on average (8% of the insulator's calculated gap), mostly too low. That missed our marks, but beat predicting no change between like cases. Against 36 measured valence offsets at insulators, HSE06 was 0.73 eV off on average (36% of their size), mostly too low. That missed our marks, but beat predicting no change between like cases. HSE06's isotropic hyperfine couplings were a median of 22% from 9 measured ones. That missed our marks, but beat predicting no change between like cases."], "members": [{"member": "0%: interstitial H, in charge +1, 2.1 Å into the amorphous SiO₂ from interface 1, amorphous HfO₂ under amorphous SiO₂; in charge −1, 0.9 Å into the amorphous SiO₂ from interface 1, amorphous HfO₂ under amorphous SiO₂ (started beside O44), from the valence edge of amorphous HfO₂", "note": "A cell of twice the area moves HSE06's energy of charge −1 by -0.31 eV, so the values aren't converged to better than that.", "HSE06": 3.76, "HISS": 4.43, "TASK": 3.19, "r²SCAN": 2.93}, {"member": "50%: interstitial H, in charge +1, 2.0 Å into the amorphous SiO₂ from interface 1, amorphous Hf₀.₅Zr₀.₅O₂ under amorphous SiO₂; in charge −1, 2.5 Å into the amorphous SiO₂ from interface 1, amorphous Hf₀.₅Zr₀.₅O₂ under amorphous SiO₂ (started beside O44), from the valence edge of amorphous Hf₀.₅Zr₀.₅O₂", "note": "In HSE06's charge 0 the H is no atom or hydride, but still a proton on an anion, and each electron beyond charge +1 lies on the stack's own atoms beside it.", "HSE06": 3.75, "HISS": 4.39, "TASK": 3.24, "r²SCAN": 2.96}, {"member": "100%: interstitial H, in charge +1, 2.0 Å into the amorphous SiO₂ from interface 1, amorphous ZrO₂ under amorphous SiO₂; in charge −1, 2.5 Å into the amorphous SiO₂ from interface 1, amorphous ZrO₂ under amorphous SiO₂ (started beside O44), from the valence edge of amorphous ZrO₂", "note": "In HSE06's charge 0 the H is no atom or hydride, but still a proton on an anion, and each electron beyond charge +1 lies on the stack's own atoms beside it.", "HSE06": 3.74, "HISS": 4.37, "TASK": 3.27, "r²SCAN": 2.96}], "agreement": {"margin": 0.05, "HISS against HSE06": {"on_each_member's_sign": {"agree": 3, "disagree": 0}, "on_each_pair's_order": {"agree": 0, "disagree": 0, "too_close_to_tell": 3}, "mean_difference": 0.647, "mean_absolute_difference_as_percent_of_the_mean_size": 17.2, "mean_absolute_difference_in_changes_between_members_as_percent_of_their_mean_size": null}, "TASK against HSE06": {"on_each_member's_sign": {"agree": 3, "disagree": 0}, "on_each_pair's_order": {"agree": 0, "disagree": 0, "too_close_to_tell": 3}, "mean_difference": -0.517, "mean_absolute_difference_as_percent_of_the_mean_size": 13.8, "mean_absolute_difference_in_changes_between_members_as_percent_of_their_mean_size": null}, "r²SCAN against HSE06": {"on_each_member's_sign": {"agree": 3, "disagree": 0}, "on_each_pair's_order": {"agree": 0, "disagree": 0, "too_close_to_tell": 3}, "mean_difference": -0.8, "mean_absolute_difference_as_percent_of_the_mean_size": 21.3, "mean_absolute_difference_in_changes_between_members_as_percent_of_their_mean_size": null}}}, {"quantity": "the formation energy of charge 0, in eV, with atoms exchanged with their elements"}, {"quantity": "the level +1/0, in eV over the valence edge that each member names", "methods_and_checks": ["Plane-wave PAW DFT, with waves that fade out about a cutoff of 510 eV and end at 561, the one k-point (¼, ¼, ¼) and 0.01 eV of Gaussian smearing. The meta-GGA r²SCAN and the screened hybrid HSE06 each relaxed all the atoms, at a fixed lattice. Each cell is a periodic stack of 200 to 350 atoms or so, and a charge's images are corrected for in a model of layered dielectrics. Each charge has the lowest form that a search found near that site with the charge kept at the defect. Where a level lies outside the stack's gap, one of its charges is only metastable, and may lie several eV over a form that gives its carrier to the bands. A layer's band edges are calculated apart, in the same functional on a k-mesh, and lined up by the potential at its inner atoms. They are the bulk material's, and lack a thin layer's confinement, though a monolayer's are those of the lone sheet. A crystal's have r²SCAN's shift from spin–orbit coupling, which nothing else has, and a glass's lie in the tails of its bands. Against 10 measured levels of dangling bonds at Si and SiC under SiO₂, HSE06 was 0.58 eV off on average (28% of the gap). That failed our check, as it did no better between like cases than predicting no change. On Si its +1/0 levels were on average 0.31 eV too low (28%), and its 0/−1 levels 0.13 eV too high (12%). On SiC those of a C adatom over a second-layer C, which may not be the measured centre, were 2.01 eV too high (62%). Against 46 measured levels of main-group defects in bulk crystals, placed in the middle of such stacks' channels, HSE06 gave a value for 43, and was 0.13 eV off on average (7% of the gap). That missed our marks, but beat predicting no change between like cases. Against 24 measured levels of transition metals placed likewise, HSE06 was 0.18 eV off on average (13% of the gap). That passed our check. Against 9 measured levels in insulators, which are less surely assigned, HSE06 gave a value for 7, and was 0.54 eV off on average (8% of the insulator's calculated gap), mostly too low. That missed our marks, but beat predicting no change between like cases. Against 36 measured valence offsets at insulators, HSE06 was 0.73 eV off on average (36% of their size), mostly too low. That missed our marks, but beat predicting no change between like cases. HSE06's isotropic hyperfine couplings were a median of 22% from 9 measured ones. That missed our marks, but beat predicting no change between like cases."], "members": [{"member": "50%: interstitial H, in charge +1, 2.0 Å into the amorphous SiO₂ from interface 1, amorphous Hf₀.₅Zr₀.₅O₂ under amorphous SiO₂; in charge 0, 1.3 Å into the amorphous SiO₂ from interface 1, amorphous Hf₀.₅Zr₀.₅O₂ under amorphous SiO₂ (started beside O44), from the valence edge of amorphous Hf₀.₅Zr₀.₅O₂", "note": "In HSE06 these two charges are never the lowest together. In HSE06's charge 0 the H is no atom or hydride, but still a proton on an anion, and each electron beyond charge +1 lies on the stack's own atoms beside it.", "HSE06": 5.16, "HISS": 5.85, "TASK": 4.98, "r²SCAN": 4.37}, {"member": "100%: interstitial H, in charge +1, 2.0 Å into the amorphous SiO₂ from interface 1, amorphous ZrO₂ under amorphous SiO₂; in charge 0, 1.3 Å into the amorphous SiO₂ from interface 1, amorphous ZrO₂ under amorphous SiO₂ (started beside O44), from the valence edge of amorphous ZrO₂", "note": "In HSE06 these two charges are never the lowest together. In HSE06's charge 0 the H is no atom or hydride, but still a proton on an anion, and each electron beyond charge +1 lies on the stack's own atoms beside it.", "HSE06": 5.23, "HISS": 5.9}]}, {"quantity": "the level 0/−1, in eV over the valence edge that each member names", "methods_and_checks": ["Plane-wave PAW DFT, with waves that fade out about a cutoff of 510 eV and end at 561, the one k-point (¼, ¼, ¼) and 0.01 eV of Gaussian smearing. The meta-GGA r²SCAN and the screened hybrid HSE06 each relaxed all the atoms, at a fixed lattice. Each cell is a periodic stack of 200 to 350 atoms or so, and a charge's images are corrected for in a model of layered dielectrics. Each charge has the lowest form that a search found near that site with the charge kept at the defect. Where a level lies outside the stack's gap, one of its charges is only metastable, and may lie several eV over a form that gives its carrier to the bands. A layer's band edges are calculated apart, in the same functional on a k-mesh, and lined up by the potential at its inner atoms. They are the bulk material's, and lack a thin layer's confinement, though a monolayer's are those of the lone sheet. A crystal's have r²SCAN's shift from spin–orbit coupling, which nothing else has, and a glass's lie in the tails of its bands. Against 10 measured levels of dangling bonds at Si and SiC under SiO₂, HSE06 was 0.58 eV off on average (28% of the gap). That failed our check, as it did no better between like cases than predicting no change. On Si its +1/0 levels were on average 0.31 eV too low (28%), and its 0/−1 levels 0.13 eV too high (12%). On SiC those of a C adatom over a second-layer C, which may not be the measured centre, were 2.01 eV too high (62%). Against 46 measured levels of main-group defects in bulk crystals, placed in the middle of such stacks' channels, HSE06 gave a value for 43, and was 0.13 eV off on average (7% of the gap). That missed our marks, but beat predicting no change between like cases. Against 24 measured levels of transition metals placed likewise, HSE06 was 0.18 eV off on average (13% of the gap). That passed our check. Against 9 measured levels in insulators, which are less surely assigned, HSE06 gave a value for 7, and was 0.54 eV off on average (8% of the insulator's calculated gap), mostly too low. That missed our marks, but beat predicting no change between like cases. Against 36 measured valence offsets at insulators, HSE06 was 0.73 eV off on average (36% of their size), mostly too low. That missed our marks, but beat predicting no change between like cases. HSE06's isotropic hyperfine couplings were a median of 22% from 9 measured ones. That missed our marks, but beat predicting no change between like cases."], "members": [{"member": "50%: interstitial H, in charge 0, 1.3 Å into the amorphous SiO₂ from interface 1, amorphous Hf₀.₅Zr₀.₅O₂ under amorphous SiO₂; in charge −1, 2.5 Å into the amorphous SiO₂ from interface 1, amorphous Hf₀.₅Zr₀.₅O₂ under amorphous SiO₂ (started beside O44), from the valence edge of amorphous Hf₀.₅Zr₀.₅O₂", "note": "In HSE06 these two charges are never the lowest together. In HSE06's charge 0 the H is no atom or hydride, but still a proton on an anion, and each electron beyond charge +1 lies on the stack's own atoms beside it.", "HSE06": 2.33, "HISS": 2.92, "TASK": 1.5, "r²SCAN": 1.56}, {"member": "100%: interstitial H, in charge 0, 1.3 Å into the amorphous SiO₂ from interface 1, amorphous ZrO₂ under amorphous SiO₂; in charge −1, 2.5 Å into the amorphous SiO₂ from interface 1, amorphous ZrO₂ under amorphous SiO₂ (started beside O44), from the valence edge of amorphous ZrO₂", "note": "In HSE06 these two charges are never the lowest together. In HSE06's charge 0 the H is no atom or hydride, but still a proton on an anion, and each electron beyond charge +1 lies on the stack's own atoms beside it.", "HSE06": 2.26, "HISS": 2.85}]}]}